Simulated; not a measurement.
{"material": "amorphous Hf₈₃Lu₁₂Al₅ oxynitride with 50% N", "nominal_atomic_percent": {"Al": 1.97, "Hf": 32.78, "Lu": 4.74, "N": 30.25, "O": 30.25}, "how_its_cells_were_made": "The learned potential PET-MAD-S 1.6 cooled 6 melts of about 102 atoms (starting temperature 4400 to 4500 K) at 97 to 99 K/ps, with its pressure corrected to DFT's, to 45% of their starting temperature, and then to 300 K in a few ps. VASP, in r²SCAN+rVV10 without spin, then relaxed each glass's atoms and volume at 0 K. Springs kept the hot anions from pairing. So fast a quench leaves more disorder than a real glass has, and the composition may really crystallise or unmix.", "cell": "Number 1 of 6. One cell's values scatter about the glass's.", "atoms_in_the_cell": {"Al": 2, "Hf": 33, "Lu": 5, "N": 31, "O": 30}, "structure": {"method": "A learned potential's quench, last relaxed in r²SCAN+rVV10 by our DFT code.", "cubic_cell_side_angstrom": 10.981, "positions_angstrom": {"Al": [[3.79, 8.4, 3.05], [6.61, 4.54, 8.66]], "Hf": [[8.35, 3.42, 6.03], [9.38, 8.75, 0.39], [7.55, 5.14, 3.38], [7.85, 3.22, 0.89], [3.36, 10.18, 0.32], [10.76, 3.57, 8.6], [6.5, 9.75, 9.34], [8.76, 0.81, 8.52], [6.25, 10.91, 1.56], [0.12, 0.95, 0.35], [7.31, 0.52, 5.06], [10.14, 3.05, 3.27], [2.33, 5.6, 3.67], [5.49, 3.06, 4.25], [4.44, 7.16, 9.11], [10.02, 5.52, 0.39], [9.32, 9.1, 5.93], [4.59, 5.18, 1.8], [4.32, 0.03, 3.91], [4.59, 8.88, 6.15], [7.01, 8.4, 3.26], [2.28, 2.92, 5.22], [1.38, 9.13, 5.54], [2.95, 2.34, 2.04], [1.45, 6.31, 6.81], [5.22, 1.41, 7.13], [1.93, 1.23, 8.57], [6.81, 6.32, 0.05], [10.34, 6.28, 3.58], [1.46, 9.16, 8.64], [9.91, 7.11, 8.49], [10.65, 1.06, 5.95], [2.65, 4.79, 10.45]], "Lu": [[5.2, 1.98, 10.28], [1.48, 7.46, 0.68], [4.24, 4.58, 7.05], [7.06, 6.4, 6.32], [9.52, 10.76, 3.03]], "N": [[5.64, 6.01, 7.88], [10.84, 5.45, 7.77], [6.4, 4.71, 5.05], [9.06, 4.6, 1.95], [1.74, 10.94, 10.24], [7.9, 9.49, 1.67], [8.95, 10.78, 6.85], [10.81, 10.15, 4.8], [3.23, 9.28, 4.59], [10.49, 7.22, 1.68], [9.06, 1.61, 4.52], [0.19, 8.19, 7.18], [9.26, 4.5, 4.53], [8.8, 6.85, 10.4], [2.48, 4.94, 5.7], [5.3, 10.76, 5.83], [5.28, 9.41, 2.75], [8.09, 9.68, 4.42], [6.13, 1.07, 3.44], [6.34, 3.8, 2.33], [4.1, 2.61, 5.98], [0.95, 7.06, 4.69], [9.54, 2.39, 7.36], [4.61, 5.96, 10.79], [1.46, 10.68, 7.21], [4.01, 0.7, 1.57], [7.0, 4.36, 10.43], [2.48, 5.54, 1.43], [6.74, 2.21, 6.06], [5.3, 10.44, 10.71], [3.63, 3.85, 3.37]], "O": [[1.65, 3.17, 9.48], [6.25, 7.88, 10.0], [10.63, 10.21, 1.21], [9.47, 1.73, 1.69], [10.55, 1.29, 9.46], [2.71, 8.84, 1.72], [2.86, 8.39, 9.97], [8.41, 6.98, 4.1], [0.58, 4.65, 3.26], [2.8, 8.03, 7.16], [6.71, 0.79, 8.65], [5.37, 3.27, 8.45], [0.8, 5.76, 10.39], [5.94, 7.85, 5.18], [2.86, 1.37, 3.88], [6.55, 6.56, 2.06], [0.01, 8.43, 9.9], [3.87, 1.15, 8.73], [2.92, 5.68, 8.49], [9.74, 3.73, 10.32], [0.55, 2.14, 4.43], [6.97, 1.49, 0.42], [4.04, 6.68, 3.21], [5.1, 9.01, 8.1], [1.16, 2.42, 6.96], [8.46, 7.74, 7.26], [7.98, 4.72, 7.56], [1.06, 2.24, 1.5], [3.86, 3.36, 0.44], [8.54, 9.99, 9.78]]}}, "density": {"method": "The volume that VASP's r²SCAN+rVV10 gave after the learned potential's quench.", "known_error": "It was 4% from the measured density (root mean square) in 45 oxide glasses and dense films.", "g_per_cm3": 9.7}, "thermal_conductivity": {"method": "Calculated by the harmonic theory of Allen and Feldman, in r²SCAN+rVV10 without spin, by our plane-wave PAW DFT code. That relaxed the cell's atoms again at its volume, to 0.003 eV/Å, and found its force constants by perturbation theory, at 500 eV and Γ. They were interpolated to 4×4×4 wavevectors, with the long-ranged forces of the Born charges. A mode's diffusivity sums its couplings to the others by the heat flux, and we gave that sum's delta function a Gaussian's standard deviation of 1.1 meV, which is four spacings of the lower half of the modes. The modes have Bose–Einstein statistics, and the structure is frozen at every temperature. Anharmonicity, the long free paths of sound waves, any electrons' heat and a film's interfaces are left out.", "known_error": "It usually reads low, and it failed its check on films. For about 55 bulk oxide glasses at room temperature, it gave a median 0.8 of the measured value, and 0.65 to 1.1 for eight in ten. About a quarter of those were measured as diffusivities, which we multiplied by our own heat capacities. For 19 oxide and nitride films the median was 0.8 too, but that range was 0.5 to 1.6, and it predicted the changes between one laboratory's films no better than assuming none. In–Zn and In–Ga–Zn oxides read 0.45 to 0.75, and no oxide of Hf or Zr could be checked. Other temperatures are nearly unchecked, and the cold values can be much lower still, as Si₃N₄'s was at 100 K.", "at_300_k_w_per_m_k": 0.807, "along_x_y_and_z_at_300_k_w_per_m_k": [0.799, 0.816, 0.805], "by_temperature_w_per_m_k": {"100 K": 0.407, "150 K": 0.55, "200 K": 0.662, "250 K": 0.745, "300 K": 0.807, "400 K": 0.884, "500 K": 0.928, "600 K": 0.955}}, "dielectric_response": {"method": "Perturbation theory in r²SCAN+rVV10 by our DFT code, on a shifted 2×2×2 mesh, with the ions' part from the harmonic modes at Γ. One soft mode can dominate that part in a cell.", "known_error": "These weren't themselves checked against measurements. In 356 oxide cells both constants were a median 2% above those of a method in VASP, whose static constant erred by about 25% against measured oxides. That one was 1.6 to 1.8 times too high for five of nine films with much La or Zr, and only 0.4 to 0.6 of the four highest measured constants, those of Nb₂O₅, SrTa₂O₆, LaLuO₃ and a bismuth borate.", "electronic_dielectric_constant": 5.76, "static_dielectric_constant": 27.4, "mean_born_charges_e": {"Al": 2.89, "Hf": 4.8, "Lu": 3.69, "N": -3.27, "O": -2.71}}, "run_times": ["r²SCAN+rVV10 relaxation, perturbation theory with a field and Allen–Feldman sums in our DFT code (101 atoms): 1,000 s on 16 vCPUs (AMD EPYC)."]}